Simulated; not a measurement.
{"conductor": "NiAl (CsCl type)", "grain_boundary": "asymmetric 52.2° boundary (3 -4 0)/(2 -11 10) (Σ75)", "guest": "C", "series": ["One C atom in each repeat of the asymmetric 52.2° boundary (3 -4 0)/(2 -11 10) (Σ75) of NiAl (CsCl type)"], "method_of_the_energies": "Plane-wave PAW DFT in our DFT code, at 0 K, without vibrations or spin–orbit coupling. The periodic cell has 312 atoms, and two boundaries about 15 Å apart, which an inversion makes alike. r²SCAN relaxed its atoms (to 0.015 eV/Å, on a coarser mesh, and without the program's test for saddles) and its third vector. The energies are single points on a mesh of 18 k-points in the whole zone, in a single layer along the normal, with a Gaussian smearing of 0.15 eV extrapolated to none, and with the search for lower electronic states on. Those in PBEsol and RPBE are on r²SCAN's structures, scaled evenly to each method's own bulk volume. The plane waves fade out smoothly around 540 eV in r²SCAN, 510 eV in PBEsol and 510 eV in RPBE. The segregation energy is the cost of moving the guest to the boundary from the perfect crystal, so a negative one favours the boundary. In the perfect crystal the guest is taken as an added atom, and has the lowest of 3 forms that r²SCAN relaxed, in holes that a learned potential proposed. That cell is fixed, and has 144 sites and 84 k-points. Any of the host's formula units that are gained or lost count at the bulk's energy. The clean boundary has the same cutoffs and k-points.", "method_of_the_resistance": "Landauer transmission at zero bias between two semi-infinite perfect crystals, from plane-wave PAW DFT in our DFT code, in r²SCAN, PBEsol and LAK (the meta-GGA of Lebeda, Aschebrock and Kümmel), all on one structure. The junction's potential comes from a slab of 471 atoms, with about 15 Å or more of each crystal, k-points that span 38 Å or more, a Gaussian smearing of 0.1 eV and no search for lower electronic states. Each crystal's potential comes from a bulk run of its own. The plane waves fade out smoothly around 540 eV in r²SCAN, 510 eV in PBEsol and 570 eV in LAK. The conductance per area, G, is averaged over the electrons' energies at 300 K, with the atoms at rest, and is summed over 50 inequivalent k-points in r²SCAN, on a fixed mesh of 12×8. With G₁ and G₂ the perfect crystals' ballistic conductances, the specific resistance is 1/G − (1/G₁ + 1/G₂)/2, a formula that takes the arriving electrons' directions to be randomised. 1 fΩ m² is 10⁻¹⁵ Ω m². The junction is one boundary of the periodic cell, cut midway to the next on each side, and not relaxed again. The program's second, refined self-consistent run was left out.", "structure_found_by": "The clean boundary is the lowest that r²SCAN relaxed after a search on learned potentials. The learned potential PET-MAD relaxed one C atom in each of 209 of the boundary's holes, which gave 108 unlike sites that lie within 4 Å of its plane and beside a disturbed atom. This series takes that potential's three lowest, and others spread evenly over its ranks. This one was number 77 from the lowest, and r²SCAN relaxed it, with no annealing. The guests repeat with the cell.", "tests": "For three lone O and C atoms at such boundaries in Ru and Cu, finer meshes at the boundary changed the segregation energy by at most 0.025 eV (2.5%). A finer sum over k-points, with 15 Å of each crystal in place of 11, changed the added resistance by at most 3% of itself. Thicker grains weren't tested with a guest. Without one, grains about 1.7 times as thick changed the resistance by 7% in MoSi2, by 4% in Cu and by under 2% in seven other conductors. On 15 ordered grain boundaries in 11 conductors, 25 Å of each crystal in the slab changed the resistance by at most 0.5%. As a second code, SIESTA with TBtrans repeated 21 of our smaller general boundaries and faults in PBEsol, on the same structures and by the same formula. Of those, 9 had guests, and all were drawn at random. Our DFT code's whole resistance differed from SIESTA's by a median 0.9%, and by at most 19%.", "lab_check": "We found no usable measurement of what a known amount of an impurity adds to a boundary's resistance. On elemental metals' clean boundaries this method missed its lab check, as in earlier studies, since real polycrystals resisted up to several times as much. These energies haven't been compared with measurements.", "geometry": {"chosen": "At random, from the boundaries with unlike planes on the two sides that fit a small periodic cell, are turned by over 15° and lie over 10° from a symmetric one, leaving out those near Σ3 to Σ11. It stands for a general boundary, but isn't a draw from a real film's.", "lower grain": {"plane": "(3 -4 0)", "along_x": "[0 0 -1]"}, "upper grain": {"plane": "(2 -11 10)", "along_x": "[-1 -2 -2]"}, "disorientation_deg": 52.2, "that_smallest_equivalent_rotation's_axis_from_the_boundary's_normal_deg": 90, "sigma": 75, "largest_strain_of_either_grain_in_the_plane_percent": 0.0, "r²SCAN_lattice_constants_A": [2.864, 2.864, 2.864]}, "doubts": ["Some of these results are doubtful; see the notes after them."], "guests_per_nm2": 0.81, "segregation_energy_eV": {"r²SCAN": -0.39, "PBEsol": -0.36, "RPBE": -0.34}, "resistance": {"r²SCAN": {"specific_resistance_fOhm_m2": 0.864, "conductance_per_fOhm_m2": 0.5453, "perfect_crystal's_ballistic_conductance_per_fOhm_m2": {"lower grain": 1.03, "upper grain": 1.04}, "percent_of_channels_reflected": {"lower grain": 46.8, "upper grain": 47.3}, "percent_that_must_reflect_for_want_of_a_channel_at_the_same_wavevector_of_this_cell": {"lower grain": 4.0, "upper grain": 4.0}, "change_in_the_resistance_on_every_other_k_point_percent": 0.6}, "PBEsol": {"specific_resistance_fOhm_m2": 0.824, "conductance_per_fOhm_m2": 0.5584, "perfect_crystal's_ballistic_conductance_per_fOhm_m2": {"lower grain": 1.03, "upper grain": 1.04}, "percent_of_channels_reflected": {"lower grain": 45.8, "upper grain": 46.2}, "percent_that_must_reflect_for_want_of_a_channel_at_the_same_wavevector_of_this_cell": {"lower grain": 3.0, "upper grain": 4.0}, "change_in_the_resistance_on_every_other_k_point_percent": 0.5}, "LAK": {"specific_resistance_fOhm_m2": 0.924, "conductance_per_fOhm_m2": 0.5275, "perfect_crystal's_ballistic_conductance_per_fOhm_m2": {"lower grain": 1.02, "upper grain": 1.04}, "percent_of_channels_reflected": {"lower grain": 48.5, "upper grain": 49.1}, "percent_that_must_reflect_for_want_of_a_channel_at_the_same_wavevector_of_this_cell": {"lower grain": 4.0, "upper grain": 5.0}, "change_in_the_resistance_on_every_other_k_point_percent": 0.9}}, "its_range_across_methods_as_percent_of_their_mean": 11.6, "resistivity_that_one_such_boundary_across_a_line_every_10_nm_would_add_uOhm_cm": {"r²SCAN": 8.64, "PBEsol": 8.24, "LAK": 9.24}, "the_clean_boundary": {"r²SCAN_energy_J_m2": 1.31, "specific_resistance_fOhm_m2": {"r²SCAN": 0.723, "PBEsol": 0.689, "LAK": 0.778}}, "added_resistance": {"fOhm_m2": {"r²SCAN": 0.141, "PBEsol": 0.135, "LAK": 0.147}, "as_percent_of_the_clean": {"r²SCAN": 19.5, "PBEsol": 19.6, "LAK": 18.8}, "agreement": "Every method has the resistance rise.", "fOhm_m2_on_every_other_k_point": {"r²SCAN": 0.143, "PBEsol": 0.136, "LAK": 0.149}}, "the_boundary": {"about": "In r²SCAN, against the perfect crystal with as many atoms. An atom is disturbed if its dozen or so nearest neighbours lie, as a root mean square, over 0.25 Å from their places on either side, where one of the wrong element counts as missing. Those counts, the distances and the holes are of the host's atoms alone. A guest's neighbours reach to 1.25 times its shortest bond to another element, allowing for the atoms' sizes.", "guests": [{"height_over_the_boundary's_plane_A": 2.1, "neighbours_A": [["Ni", 1.82], ["Ni", 1.84], ["Al", 1.98], ["Al", 1.98], ["Al", 2.04], ["Al", 2.19]], "Voronoi_volume_A3": 7.7}], "the_guest_in_the_bulk": {"sort": "an added atom", "neighbours_A": [["Ni", 1.79], ["Ni", 1.79], ["Al", 2.04], ["Al", 2.04], ["Al", 2.04], ["Al", 2.04]], "Voronoi_volume_A3": 7.5}, "farthest_that_a_host_atom_moved_A": 0.39, "with_the_guests": {"repeat's_area_A2": 123.0, "excess_volume_A3_per_A2": 0.36, "disturbed_atoms_per_nm2": 47.1, "thickness_of_their_layer_A": 7.9, "change_in_pairs_within_2.67_A_per_nm2": {"Al–Al": 4.9, "Al–Ni": -35.8, "Ni–Ni": 18.7}, "shortest_distances_A": {"Al–Al": {"here": 2.59, "in_the_bulk": 2.86}, "Al–Ni": {"here": 2.28, "in_the_bulk": 2.48}, "Ni–Ni": {"here": 2.38, "in_the_bulk": 2.86}}, "roomiest_hole's_distance_to_its_atoms_A": {"here": 2.1, "in_the_bulk": 1.6}}, "clean": {"repeat's_area_A2": 123.0, "excess_volume_A3_per_A2": 0.29, "disturbed_atoms_per_nm2": 44.7, "thickness_of_their_layer_A": 6.8, "change_in_pairs_within_2.67_A_per_nm2": {"Al–Al": 7.3, "Al–Ni": -33.3, "Ni–Ni": 17.1}, "shortest_distances_A": {"Al–Al": {"here": 2.61, "in_the_bulk": 2.86}, "Al–Ni": {"here": 2.27, "in_the_bulk": 2.48}, "Ni–Ni": {"here": 2.38, "in_the_bulk": 2.86}}, "roomiest_hole's_distance_to_its_atoms_A": {"here": 2.08, "in_the_bulk": 1.6}}}, "structure": {"repeat_in_the_plane_A": [[8.5913, 0.0, 0.0], [-2.8638, 14.3188, 0.0]], "lower_crystal": {"fills_the_heights_below_A": -0.143, "vectors_A": [[-2.8638, 0.0, 0.0], [0.0, -14.3188, 0.0], [0.0, -4.0093, 0.5728]], "atoms_A": [["Ni", 4.296, 12.314, 0.286], ["Al", 2.864, 14.319, 0.0]]}, "atoms_between_A": [["Al", 5.73, -0.006, -0.007], ["Al", 0.0, 0.0, 0.0], ["Al", 2.861, 0.006, 0.007], ["Ni", 1.433, 12.302, 0.115], ["Ni", -1.427, 12.317, 0.121], ["Ni", 4.304, 12.291, 0.125], ["Al", -0.008, 10.296, 0.409], ["Al", 5.736, 10.292, 0.423], ["Al", 2.881, 10.286, 0.429], ["Ni", 1.413, 8.282, 0.824], ["Ni", 4.313, 8.282, 0.835], ["Ni", -1.429, 8.275, 0.838], ["Al", -0.011, 6.294, 1.177], ["Al", 2.85, 6.305, 1.177], ["Al", 5.735, 6.297, 1.195], ["Ni", 4.26, 4.322, 1.569], ["Ni", 7.174, 4.305, 1.573], ["Ni", 1.429, 4.299, 1.614], ["Al", -0.014, 2.3, 1.866], ["Al", 5.728, 2.314, 1.879], ["Al", 2.871, 2.311, 1.879], ["Ni", 4.313, 0.296, 2.038], ["Ni", 7.158, 0.285, 2.053], ["Ni", 1.432, 0.313, 2.063], ["Al", 2.875, 12.573, 2.126], ["Al", -0.007, 12.602, 2.15], ["Al", 5.758, 12.585, 2.15], ["Ni", 1.399, 10.588, 2.361], ["Ni", -1.417, 10.574, 2.399], ["Ni", 4.343, 10.546, 2.404], ["Al", 2.835, 8.591, 2.794], ["Al", -0.016, 8.592, 2.833], ["Al", 5.767, 8.572, 2.844], ["Ni", 1.389, 6.621, 3.169], ["Ni", 4.274, 6.614, 3.181], ["Ni", 7.186, 6.576, 3.228], ["Al", 5.681, 4.606, 3.49], ["Al", 0.034, 4.584, 3.594], ["Al", 2.804, 4.59, 3.631], ["Ni", 1.398, 2.54, 3.889], ["Ni", 7.181, 2.617, 3.948], ["Ni", 4.311, 2.637, 3.956], ["Al", 2.906, 0.612, 4.081], ["Al", 5.766, 0.61, 4.083], ["Ni", 4.322, 12.821, 4.083], ["Al", -0.054, 0.573, 4.092], ["Ni", 1.452, 12.895, 4.099], ["Ni", -1.405, 12.93, 4.19], ["Al", 2.841, 10.83, 4.29], ["Al", 0.018, 10.892, 4.379], ["Al", 5.823, 10.851, 4.409], ["Ni", 4.29, 8.871, 4.766], ["Ni", 1.344, 8.849, 4.874], ["Ni", -1.335, 8.881, 4.948], ["Al", 2.818, 6.948, 5.106], ["Al", 5.714, 6.947, 5.207], ["Al", -0.013, 6.798, 5.288], ["Ni", 7.028, 4.87, 5.366], ["Ni", 4.29, 4.902, 5.507], ["Al", 2.892, 2.75, 5.971], ["Ni", 1.323, 0.863, 6.013], ["Al", 5.804, 2.898, 6.017], ["Al", 2.928, 13.083, 6.038], ["Al", 0.054, 3.033, 6.07], ["Ni", 4.492, 0.878, 6.14], ["Ni", 4.247, 11.063, 6.142], ["Al", 5.676, 13.069, 6.159], ["Al", 0.119, 13.211, 6.16], ["Ni", 1.528, 11.088, 6.215], ["Ni", 7.178, 0.864, 6.329], ["Ni", -1.269, 11.249, 6.349], ["Al", 5.636, 9.127, 6.822], ["Al", 2.859, 9.151, 6.827], ["Al", 2.207, 5.18, 6.928], ["Ni", 3.938, 6.964, 7.2], ["Ni", 1.265, 7.422, 7.263], ["Ni", -0.141, 5.277, 7.266], ["Ni", -1.318, 7.521, 7.317], ["Al", 5.832, 5.444, 7.364], ["Al", 0.03, 9.583, 7.416], ["Ni", 2.768, 0.543, 8.019], ["Ni", 5.662, 11.025, 8.153], ["Al", 3.247, 11.458, 8.187], ["Ni", 0.873, 12.102, 8.262], ["Ni", 1.902, 3.223, 8.269], ["Al", 0.384, 1.107, 8.284], ["Al", -1.422, 12.823, 8.325], ["Al", 2.411, 14.166, 8.336], ["Ni", 4.68, 13.443, 8.384], ["Al", 4.349, 2.598, 8.423], ["Ni", 6.712, 1.799, 8.775], ["Al", -0.377, 3.7, 8.956], ["Al", 3.63, 5.09, 9.157], ["Ni", 1.263, 5.74, 9.237], ["Al", 2.691, 7.752, 9.3], ["Ni", 5.895, 4.263, 9.33], ["Al", -1.119, 6.297, 9.345], ["Ni", 5.174, 7.028, 9.365], ["C", 3.94, 0.855, 9.404], ["Al", 6.451, 9.102, 9.505], ["Ni", 0.224, 8.333, 9.529], ["Ni", 4.017, 9.776, 9.792], ["Al", 1.533, 10.394, 9.874], ["Ni", -0.856, 11.145, 9.986], ["Al", 5.313, 11.868, 10.241], ["Ni", 2.896, 12.505, 10.273], ["Al", 0.552, 13.251, 10.306], ["Ni", -1.849, 13.874, 10.442], ["Al", 7.299, 0.163, 10.549], ["Al", 2.491, 1.54, 10.571], ["Ni", 0.21, 2.123, 10.673], ["Ni", 5.061, 0.877, 10.837], ["Al", 1.671, 4.11, 10.94], ["Al", 6.462, 2.781, 11.026], ["Ni", 4.072, 3.452, 11.04], ["Ni", -0.708, 4.754, 11.188], ["Ni", 3.048, 6.145, 11.262], ["Al", 5.467, 5.494, 11.296], ["Al", 0.701, 6.792, 11.382], ["Ni", 6.902, 7.494, 11.431], ["Al", 4.519, 8.132, 11.532], ["Ni", 2.135, 8.784, 11.579], ["Al", -0.288, 9.485, 11.724], ["Ni", 5.916, 10.153, 11.857], ["Al", 3.486, 10.819, 12.003], ["Ni", 1.085, 11.541, 12.057], ["Al", -1.3, 12.197, 12.198], ["Ni", 4.893, 12.854, 12.386], ["Al", 2.514, 13.484, 12.502], ["Ni", 0.105, 14.203, 12.513], ["Al", 0.615, 0.538, 12.619], ["Ni", 2.108, 2.523, 12.782], ["Ni", 6.808, 1.152, 12.786], ["Al", 4.455, 1.874, 12.905], ["Al", -0.28, 3.155, 12.984], ["Al", 3.527, 4.527, 13.14], ["Ni", 5.924, 3.871, 13.143], ["Ni", 1.133, 5.153, 13.186], ["Al", 7.35, 5.874, 13.331], ["Ni", 4.948, 6.536, 13.415], ["Al", 2.575, 7.19, 13.46], ["Ni", 0.191, 7.874, 13.527], ["Al", 6.396, 8.529, 13.669], ["Ni", 4.007, 9.181, 13.779], ["Al", 1.613, 9.876, 13.839], ["Ni", -0.784, 10.555, 13.949], ["Al", 5.417, 11.196, 14.112], ["Ni", 3.037, 11.866, 14.251], ["Al", 0.624, 12.562, 14.31], ["Ni", -1.769, 13.223, 14.431], ["Al", 4.435, 13.87, 14.588], ["Ni", 4.911, 0.234, 14.683], ["Al", 2.529, 0.913, 14.712], ["Ni", 0.128, 1.551, 14.789], ["Al", 6.361, 2.236, 14.958], ["Ni", 3.994, 2.924, 15.029], ["Al", 1.602, 3.543, 15.03], ["Ni", -0.785, 4.239, 15.158]], "upper_crystal": {"fills_the_heights_above_A": 15.206, "vectors_A": [[-8.5913, 0.0, 0.0], [2.8638, -14.3188, 0.0], [3.8184, 1.3364, 0.1909]], "atoms_A": [["Ni", -0.785, 4.239, 15.158], ["Al", -3.171, 4.907, 15.254]]}}, "notes_on_the_results": {"doubts": ["Atoms in the middle between the two boundaries lie up to 0.2 Å from the crystal's sites, so the junction is strained where it meets the perfect crystals, and a longer cell may give other values.", "In r²SCAN, PBEsol and LAK: a crystal's potential in the slab strays from its bulk's by over 0.15 eV somewhere, so the slab may be too short."]}, "run_times": ["relaxations of the guest in the boundary's holes, on the learned potential PET-MAD (312 atoms): 1,334 s on 32 vCPUs (AMD EPYC).", "r²SCAN relaxation of the boundary with its guest, in our DFT code (312 atoms): 650 s on 16 vCPUs (Intel Xeon 6975P-C).", "r²SCAN single points of the grains' perfect crystals, in our DFT code, 2 runs (2 atoms): 10 to 21 s each on one H200.", "r²SCAN relaxation of the clean boundary, in our DFT code (310 atoms): 15 s on one H200.", "relaxations of the guest in the perfect crystal's holes, on the learned potential PET-MAD (145 atoms): 88 s on 32 vCPUs (Intel Xeon).", "r²SCAN relaxation of the guest in the perfect crystal, in our DFT code, 3 runs (145 atoms): 11 to 16 s each on one H200.", "r²SCAN single point of the perfect supercell, in our DFT code, 2 runs (144 atoms): 7 to 56 s each on one H200.", "r²SCAN single point of the guest in the perfect crystal, in our DFT code (145 atoms): 69 s on one H200.", "PBEsol relaxation of the bulk, in our DFT code (2 atoms): 6 s on 16 vCPUs (AMD EPYC).", "PBEsol single point of the guest in the perfect crystal, in our DFT code (145 atoms): 37 s on one H200.", "PBEsol single point of the perfect supercell, in our DFT code (144 atoms): 54 s on one H200.", "RPBE relaxation of the bulk, in our DFT code (2 atoms): 6 s on 16 vCPUs (AMD EPYC).", "RPBE single point of the guest in the perfect crystal, in our DFT code (145 atoms): 38 s on one H200.", "RPBE single point of the perfect supercell, in our DFT code (144 atoms): 29 s on one H200.", "r²SCAN single point of the bicrystal with its guests, in our DFT code (312 atoms): 1,260 s on 32 vCPUs (AMD EPYC).", "PBEsol single point of the bicrystal with its guests, in our DFT code (312 atoms): 550 s on 32 vCPUs (AMD EPYC).", "PBEsol single points of the grains' perfect crystals, in our DFT code (2 atoms): 18 s on one H200.", "RPBE single point of the bicrystal with its guests, in our DFT code (312 atoms): 734 s on 32 vCPUs (AMD EPYC).", "RPBE single points of the grains' perfect crystals, in our DFT code (2 atoms): 11 s on one H200.", "r²SCAN single point of the bicrystal, in our DFT code (310 atoms): 71 s on one H200.", "PBEsol single point of the bicrystal, in our DFT code (310 atoms): 29 s on one H200.", "RPBE single point of the bicrystal, in our DFT code (310 atoms): 30 s on one H200.", "r²SCAN transmission in our DFT code (471 atoms): 329 s on one H100.", "PBEsol transmission in our DFT code (471 atoms): 300 s on one H100.", "LAK transmission in our DFT code (471 atoms): 790 s on one H100.", "r²SCAN transmission in our DFT code (470 atoms): 350 s on one H200.", "PBEsol transmission in our DFT code (470 atoms): 267 s on one H200.", "LAK transmission in our DFT code (470 atoms): 378 s on one H200.", "r²SCAN relaxation of the boundary with its guests taken out again, in our DFT code (310 atoms): 752 s on 16 vCPUs (Intel Xeon Platinum 8488C)."]}